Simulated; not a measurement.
{"formula": "Li2Pd3Ge", "space_group": "P-3m1", "property": "optical response and colour of a metal", "method": {"name": "r²SCAN", "program": "dft", "known_error": "In our tests on 21 metals, its reflectance near 633 nm missed the measured one by 4 percentage points in the median, but by 19 to 28 in copper, TiN and AuAl₂, and in an earlier test by 38 in VN."}, "notes": ["The spectrum is that of independent particles, without local fields or spin–orbit coupling. The free electrons' damping isn't calculated, but taken as 0.1 eV. The transitions between bands are smeared by 0.1 eV, and their lifetimes, which would smooth peaks and dips, are left out.", "A reflectance is a flat surface's at normal incidence, and the colour is that of its mirror reflection in daylight. They and ε are means over polarisations. The film is free-standing and has that mean ε, and the sunlight is AM1.5G. The sphere is far smaller than the wavelength, and a value for a range is a mean over photon energy.", "The lowest plasmon is taken as the first energy at which ε₁ rises through zero with an ε₂ under 2, or under 5 if that zero is sharp. The strongest peak of energy loss can lie far higher. Over 8 eV ε₁ often grazes zero, so the plasmon can be many eV wide, and another zero could have counted. Its energy hasn't been tested against measurement."], "caution": "The crystal's structure or ground state is in some doubt; see the notes after the results.", "structure": {"cell": {"a": 4.257, "c": 5.119}, "sites": [["Li", "2d", "1/3", "2/3", 0.1577], ["Pd", "1a", 0, 0, 0], ["Pd", "2d", "1/3", "2/3", 0.6587], ["Ge", "1b", 0, 0, 0.5]], "relaxed_in": "r²SCAN", "starting_structure": "a guess, made by putting other elements into another crystal's structure, and relaxing or resizing it with learned potentials"}, "values": {"unscreened_plasma_energy_of_free_electrons_eV": 5.31, "least_unscreened_plasma_energy_over_polarisations_eV": 5.0, "polarisation_of_plasmon_and_onset": "none, as they are those of the mean ε", "lowest_plasmon_eV": 16.64, "interband_onset_eV": null, "reflectance_percent": {"450 nm": 49, "550 nm": 55, "633 nm": 63, "650 nm": 64}, "permittivity_at_633_nm": {"ε1": -8.4, "ε2": 12}, "interband_ε2": {"0.5 eV": 64, "0.75 eV": 54, "1 eV": 33, "1.25 eV": 24, "1.5 eV": 17, "2 eV": 12, "3 eV": 8.6, "5 eV": 5.8}, "plasmonic_quality_−ε1/ε2_at_633_nm": 0.67, "colour_CIELAB": {"L*": 79, "a*": 4, "b*": 7, "C*": 8}, "sunlight_absorbed_by_an_opaque_piece_percent": 34, "daylight_through_a_10_nm_film_percent": 37, "width_of_hyperbolic_range_eV": 0.0, "absorption_of_a_small_sphere_in_water_um2_per_um3": {"400 to 700 nm": 25, "700 to 1350 nm": 4.9}, "mean_interband_ε2_from_800_to_2500_nm": 37}, "ground_state": {"method": "r²SCAN", "program": "dft", "energy_above_hull_meV_per_atom": 0, "magnetic_order": "none"}, "notes_on_the_results": {"notes": ["The free electrons' plasma energy is 5.31 eV (5.5 across c and 5.0 along c). The mean ε₁ first rises through zero at 4.62 eV, but with an ε₂ of 5.2 that is too damped to count as a plasmon. The lowest zero that is sharp, or has little loss, is the plasmon at 16.64 eV.", "The mean ε₂ of the transitions between bands is already over 1 at 0.3 eV, the lowest energy that is looked at, so no onset is given. A clear window, in which it stays under 1 just above the plasmon, is looked for only where the plasmon lies under 5 eV.", "At 633 nm, depending on the polarisation, it reflects 62% across c and 65% along c, a contrast of 3 points.", "The absorption of a small sphere of it in water has no strong, clear peak between 0.5 and 5 eV, but rises to 68 μm² per μm³ by 5 eV. The sphere's plasmon needs ε₁ near −3.5 and a small ε₂.", "From 4.59 eV to 5.04 eV, ε₁ is negative for one polarisation and positive for another, and that is the widest of several such stretches. But to count as hyperbolic it has to be larger in size than ε₂ in both, and no such range is 0.05 eV wide. Within that stretch it comes nearest at 4.64 eV, where ε is 0.24 + 5.3i across c and −0.23 + 5.1i along c.", "The remaining notes are on the crystal's structure and ground state.", "Learned potentials relaxed some other structures of this formula and put them higher, and DFT didn't calculate them, so one may still be lower."]}, "run_times": {"this_property": ["r²SCAN single point with independent-particle optics (6 atoms, 900 k-points, 79 bands, k·p interpolation between the k-points): 29 s on 4 vCPUs (AMD EPYC)."]}}